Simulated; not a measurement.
{"formula": "Mn3Ti3Sn2O16", "space_group": "Cm", "property": "Mössbauer parameters", "of": {"nucleus": "119Sn"}, "method": {"name": "r²SCAN", "program": "dft", "known_error": "In our tests its isomer shifts missed 27 measured ones by 0.12 mm/s on average, and its splittings were typically a quarter off, and too large for tin(II)."}, "notes": ["The parameters are for atoms at rest. Velocities are for the γ ray of 23.87 keV. They are calculated without the U, on the structure and in the magnetic order that r²SCAN+U gave. The splitting has the sign of eQVzz, for the excited level's tabulated quadrupole moment Q of −132 mb (Stone, IAEA, INDC(NDS)-0833, 2021). A site's number counts its element's sites in the structure's order.", "The hyperfine field rests on the calculated magnetic order, leaves out its orbital and dipolar parts, and isn't given as a value. At Sb in Pd₂MnSb it was 15% too large (Phys. Rev. C 13, OSTI 7362589).", "The isomer shift is against CaSnO₃ or SnO₂, from the density at the nucleus by a straight line that is fitted to the measured shifts of 27 sites. How well it ranks similar crystals hasn't been tested.", "Spin–orbit coupling is left out, which can move the gradients at and beside Sn. In our tests it moved some heavy elements' by next to nothing, and Bi's in Bi₂Se₃ by over half.", "The gradients are those of the magnetic state, whose order, uneven filling of the orbitals or slight distortion can give a site a gradient or an asymmetry that the structure's symmetry forbids.", "The remaining notes are on the crystal's structure and ground state.", "In our tests on oxides, the gap in r²SCAN with a U missed measured ones by 0.5 eV on average, and was about as often too wide as too narrow.", "r²SCAN+U can choose the wrong magnetic order, or give one to a crystal that really has none."], "values": {"sites": {"Sn1": {"isomer_shift_mm_per_s": 0.16, "quadrupole_splitting_mm_per_s": 0.48, "Vzz_1e21_V_per_m2": -5.85, "asymmetry": 0.03, "Vzz_axis": "at 48° to its shortest bond (to O)", "contact_hyperfine_field_T": null}, "Sn2": {"isomer_shift_mm_per_s": 0.16, "quadrupole_splitting_mm_per_s": 0.48, "Vzz_1e21_V_per_m2": -5.63, "asymmetry": 0.39, "Vzz_axis": "at 52° to its shortest bond (to O)", "contact_hyperfine_field_T": null}}, "mean_isomer_shift_mm_per_s": 0.16}, "structure": {"cell": {"a": 10.101, "b": 5.834, "c": 9.359, "beta": 91.56}, "sites": [["Mn", "2a", 0, 0, 0], ["Mn", "4b", 0.0861, 0.2535, 0.5], ["Ti", "2a", 0.3341, 0, 0.4971], ["Ti", "4b", 0.2508, 0.2511, 0.9976], ["Sn", "2a", 0.5073, 0, 0.2218], ["Sn", "2a", 0.844, 0, 0.7184], ["O", "2a", 0.0142, 0, 0.6053], ["O", "2a", 0.1648, 0, 0.4002], ["O", "2a", 0.164, 0, 0.8996], ["O", "2a", 0.3383, 0, 0.1037], ["O", "2a", 0.5117, 0, 0.6038], ["O", "2a", 0.653, 0, 0.3874], ["O", "2a", 0.6934, 0, 0.8743], ["O", "2a", 0.8428, 0, 0.1055], ["O", "4b", 0.0913, 0.2453, 0.1071], ["O", "4b", 0.2555, 0.2441, 0.6056], ["O", "4b", 0.4157, 0.2826, 0.8812], ["O", "4b", 0.4349, 0.2224, 0.38]], "relaxed_in": "r²SCAN+U (U = 1.7 eV on Mn and 1.4 eV on Ti)", "starting_structure": "a calculated one from the Alexandria database"}, "ground_state": {"method": "r²SCAN+U", "program": "dft", "energy_above_hull_meV_per_atom": 116, "magnetic_order": "antiferromagnetic"}, "notes_on_the_results": {"notes": ["At Sn1 the calculation gives a contact hyperfine field of size 20.9 T.", "At Sn2 the calculation gives a contact hyperfine field of size 12.4 T.", "By Löwdin's projections, Sn1's valence shell holds 0.83 s and 1.43 p electrons, of which the p orbital along the axis of Vzz holds 0.50 electrons, and the two across it 0.46 each on average; Sn2's valence shell holds 0.83 s and 1.43 p electrons, of which the p orbital along the axis of Vzz holds 0.50 electrons, and the two across it 0.47 each on average. These counts move charge from anions to cations, so they compare only between sites with like neighbours, and to about 0.03 electron. In our tests an imbalance of under 0.2 electron followed the gradient poorly. In a few test crystals an s electron was worth about +3.6 mm/s of shift, and a p electron −0.4."]}, "run_times": {"this_property": ["r²SCAN single point, 2 runs (48 atoms, spin-polarised): 16 s (18 k-points) and 55 s (72 k-points) on 16 vCPUs (AMD EPYC).", "r²SCAN single point with electric field gradients (48 atoms, 72 k-points, spin-polarised): 2.4 min on 16 vCPUs (AMD EPYC).", "r²SCAN single point (48 atoms, 72 k-points, spin-polarised): 3.1 min on 16 vCPUs (AMD EPYC).", "Together these used 1.8 vCPU-hours."]}}